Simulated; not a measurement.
{"formula": "Nb3SeBr3Cl4", "space_group": "P3m1", "property": "band gap", "method": {"name": "HSE06, without phonons or spin–orbit coupling, but for the values that name the coupling", "program": "dft", "known_error": "We have no test on such crystals, and in our tests on other compounds of early transition metals HSE06 was usually wider than the measured gap, mostly an edge of absorption, by 0.4 to 1.0 eV."}, "structure": {"cell": {"a": 6.987, "c": 6.278}, "sites": [["Nb", "3d", 0.1367, 0.8633, 0], ["Se", "1a", 0, 0, 0.3], ["Br", "3d", 0.5022, 0.4978, 0.2331], ["Cl", "1b", "1/3", "2/3", 0.7935], ["Cl", "3d", 0.8334, 0.1666, 0.7525]], "relaxed_in": "r²SCAN+rVV10", "starting_structure": "a calculated one from the Open Quantum Materials Database"}, "values": {"band_gap_eV": 1.67, "gap_type": "direct", "valence_top_at": "M", "conduction_bottom_at": "M", "least_direct_gap_eV": 1.67, "band_gap_with_spin_orbit_eV": 1.67}, "ground_state": {"method": "r²SCAN+rVV10", "program": "dft", "energy_above_hull_meV_per_atom": 3, "band_gap_eV": 0.99, "magnetic_order": "none"}, "notes_on_the_results": {"notes": ["Spin–orbit coupling doesn't change the gap in r²SCAN on this structure, and so is taken not to change HSE06's."]}, "run_times": {"this_property": ["HSE06 single point with band energies (11 atoms, 80 k-points, bands at 5 k-points): 31 s on 16 vCPUs (AMD EPYC).", "r²SCAN single point, 2 runs (11 atoms): 6 s (48 k-points) and 9 s (162 k-points) on 4 vCPUs (AMD EPYC).", "r²SCAN single point with band energies, 3 runs (11 atoms, 48 k-points): from 12 s (bands at 60 k-points) to 30 s (bands at 56 k-points) on 4 vCPUs, summing to 68 s.", "r²SCAN+SOC single point with band energies (11 atoms, 48 k-points, with a search for the band edges over many further k-points): 19 s on 16 vCPUs (AMD EPYC).", "Together these used 19 vCPU-minutes.", "Of these, the runs added for a study of the band edges with spin–orbit coupling (methods run: r²SCAN, r²SCAN+SOC) used 11 vCPU-minutes.", "A calculation may also rest on runs that weren't added for it."]}}